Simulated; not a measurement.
{"formula": "HgO", "space_group": "P3_221", "property": "surface energy and band edges", "of": {"face": "(1 1 -2 0)", "terminations": ["O, with 2 Hg at 1.22 Å beneath it as cut", "HgO2, with 2 Hg at 1.27 Å beneath it as cut"]}, "method": {"name": "r²SCAN+rVV10 on a slab, with HSE06 for the band edges that are marked so", "program": "dft", "known_error": "In our tests on ten faces, ionisation energies were on average 0.4 eV off in HSE06 and 0.8 in r²SCAN, and up to 1.1 and 1.7 too low (MgO), and seven faces' affinities 0.3 and 0.4 eV off on average, and up to 0.9 and 1.2; the surface energy is untested."}, "notes": ["The band edges are the crystal's own, and leave out the face's states in the gap, which either side may hold.", "Layers, chains or molecules can stay where the learned potential left them, with forces under the limit, so the outer atoms' moves are unsure.", "The cut isn't flat, but goes round some atoms.", "The cut breaks only long contacts, 29.7 Hg–O (2.81 to 2.86 Å) per nm², for the two new faces together.", "The slab's two sides differ, so its energy and stress are their means, and any pair of numbers is in the order of the terminations.", "The slab is bare and stoichiometric. A learned potential (PET-OMat) chose its cut and starting positions, from which r²SCAN+rVV10 relaxed it, with its middle held. A reconstruction may have been missed.", "The values leave out spin–orbit coupling.", "The remaining notes are on the crystal's structure and ground state.", "The gap in r²SCAN+rVV10 is typically 20 to 30% too narrow, by our tests."], "structure": {"cell": {"a": 3.567, "c": 8.732}, "sites": [["Hg", "3a", 0.2426, 0, "2/3"], ["O", "3b", 0.537, 0, "1/6"]], "relaxed_in": "r²SCAN+rVV10", "starting_structure": "a calculated one from the Materials Project", "slab": {"atoms": 54, "thickness_A": 16.1, "surface_cell": {"a": 6.18, "b": 8.73, "gamma": 90.0}}}, "values": {"mean_surface_energy_J_per_m2": 0.54, "ionisation_energy_eV": [6.88, 6.43], "electron_affinity_eV": [5.31, 4.86], "ionisation_energy_hse06_eV": [7.5, 7.03], "electron_affinity_hse06_eV": [5.08, 4.61], "filled_surface_states_above_valence_top_eV": 0.18, "mean_tensile_surface_stress_averaged_over_directions_N_per_m": 0.1, "outer_atoms_move_out_from_slab_middle_A": [{"O": -0.03}, {"O": -0.09, "Hg": -0.1}]}, "ground_state": {"method": "r²SCAN+rVV10", "program": "dft", "energy_above_hull_meV_per_atom": 0, "magnetic_order": "none"}, "run_times": {"this_property": ["The learned potential PET-OMat, first guess at the structure, which DFT may not use (6 atoms): 8 s on 4 vCPUs (Intel Xeon).", "The learned potential PET-OMat, screening and relaxations of candidate slabs, 3 runs (at most 128 atoms): from 70 s (1 face) to 4.8 min (14 faces) on 16 vCPUs (AMD EPYC), summing to 8.5 min.", "r²SCAN+rVV10 relaxation in a fixed cell, 6 runs (cell with vacuum): from 49 s (42 atoms, 10 k-points, 2 steps) to 31 min (132 atoms, 3 k-points, 6 steps) on 16 vCPUs, summing to 71 min.", "r²SCAN+rVV10 single point, 9 runs (cell with vacuum): from 19 s (30 atoms, 18 k-points) to 19 min (132 atoms, 6 k-points) on 16 vCPUs, summing to 46 min.", "r²SCAN+rVV10 single point, 5 runs: from 10 s (6 atoms, 168 k-points) to 46 s (36 atoms, 4 k-points, cell with vacuum) on 4 vCPUs (AMD EPYC), summing to 2.2 min.", "r²SCAN+rVV10 single point with band energies, 3 runs (cell with vacuum): from 3.4 min (54 atoms, 12 k-points, bands at 20 k-points) to 36 min (132 atoms, 6 k-points, bands at 17 k-points) on 16 vCPUs, summing to 43 min.", "r²SCAN+rVV10 single point with band energies, 2 runs (6 atoms, bands at 1 k-point): 3 s (72 k-points) and 4 s (144 k-points) on 4 vCPUs (AMD EPYC).", "HSE06 single point with band energies (6 atoms, 144 k-points, bands at 4 k-points): 37 s on 16 vCPUs (AMD EPYC).", "HSE06 single point, 2 runs (cell with vacuum): 4.0 min (36 atoms, 4 k-points) and 8.6 min (30 atoms, 8 k-points) on 16 vCPUs.", "HSE06 single point (84 atoms, 2 k-points, cell with vacuum): 32 min on 32 vCPUs (AMD EPYC).", "Together these used 66 vCPU-hours.", "These runs were for 3 cuts of its faces together."]}}